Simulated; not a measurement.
{"fragment": "CH2CHCHC", "formula": "C4H4", "face": "HfSi(210)", "about": "Part of a network of reactions for the thermal atomic layer deposition of HfSi on itself. The slab was cut from the crystal at rev-vdW-DF2's lattice (a = 6.878, b = 3.778, c = 5.234 Å), and is 6.0 Å thick, with its lowest 42% of atoms held and Si outermost. In rev-vdW-DF2 it had the lowest surface energy of 39 endings of 9 low-index faces that aren't polar, each in its smallest cell, at chemical potentials midway between those of the film's equilibria with its two neighbouring solids. In rev-vdW-DF2's tests of this slab with Cl, CO and an adatom, a finer k-mesh than the energies' moved an energy of adsorption by up to 0.004 eV (0.2%), a wider cell (where the site was the same) by 0.009 eV (0.5%), and more held layers by 0.07 eV (4.1%), where the percentages are of those energies' mean size.", "method": "Plane-wave PAW DFT. rev-vdW-DF2 made the structures and vibrations, from starts that learned potentials proposed, and r²SCAN+rVV10, optB88-vdW and RPBE are single points on those structures. optB88-vdW is close kin to rev-vdW-DF2, so their agreement shows little, and RPBE has no dispersion, so it binds large fragments too weakly. A star marks what is adsorbed. Each fragment is alone in its cell on a clean face, where a film that grows is crowded and rough. Energies are electronic, with no zero-point energy unless they say so. The slab is Hf24Si24, with its lowest 20 atoms held, in a cell of 1.07 nm² by 22.5 Å, with a dipole correction. Its k-mesh is 2×2 shifted for structures and 3×3 for energies, which are extrapolated from a Gaussian smearing of 0.2 eV. Each energy had a search for lower electronic states. rev-vdW-DF2's also tested for a magnet, and the other methods have spin only where it found one. Free molecules and solids were relaxed in rev-vdW-DF2 too, in cells and meshes of their own, and each method has one cutoff for them and the slab. Atoms count as bonded within 1.22 times the sum of their covalent radii plus 0.1 Å, and hollows of different stacking aren't told apart. Wavenumbers are with the slab held still, so by the reduced mass the stretch of a bond to one of its atoms is too low, by up to about half where that atom is much the lighter.", "search": "The learned potential PET-MAD relaxed 112 starts, which were made by docking it at random sites. It then tried 64 changes to the lowest. Another learned potential relaxed 144 more starts. DFT relaxed 5 of the proposed structures.", "known_errors": ["Against 9 binding energies of H, O and small molecules on Ru, Rh and Ir, derived from measurements, the mean absolute error was 0.33 eV (29% of the mean size) in rev-vdW-DF2, 0.49 (43%) in r²SCAN+rVV10, 0.33 (29%) in optB88-vdW and 0.29 (25%) in RPBE. In rev-vdW-DF2, all of them were too strong. RPBE's error is mostly that of NH₃ and two alkanes, which it binds too weakly or not at all. In rev-vdW-DF2, 7 differences between them of over 0.2 eV (0.61 on average) were 25% off, and 100% had the right sign. So rev-vdW-DF2 missed our pass mark (0.2 eV and 25%, with differences under 50% off and 85% right in sign). Trends between faces are barely tested. No measured case had a halogen, a precursor or a large ligand, or was on Mo or a compound.", "A random 75 early fragments were searched again, about three times as hard and from another seed. In rev-vdW-DF2 that found a state over 0.1 eV lower (3% of a mean formation energy) in 6 of them, by at most 0.8 eV. The larger ones among them had had about 50 to 65 starts on PET-MAD, where later ones have 112."], "first_starts_that_became_something_else_on_PET-MAD": {"cyclo[CCH(CH2)CH]*": 2}, "formation_energy_eV": {"reaction": "4 CH4(g) → CH2CHCHC* + 6 H2(g)", "rev-vdW-DF2": 3.84, "r²SCAN+rVV10": 4.39, "optB88-vdW": 3.8, "RPBE": 5.22, "range": "1.42 eV, 33% of their mean size (0.59 eV without RPBE)", "signs": "agree"}, "in_rev-vdW-DF2": {"bonded": "C to 2 Hf and 1 Si; C to 1 Hf (×3)", "bonds_to_the_slab_Å": {"C1–Si(s)": [1.91], "C1–Hf(s)": [2.21, 2.36], "C2–Hf(s)": [2.48], "C4–Hf(s)": [2.79], "C6–Hf(s)": [2.43]}, "own_bonds_Å": {"C1–C2": 1.43, "C2–H3": 1.1, "C2–C4": 1.44, "C4–H5": 1.1, "C4–C6": 1.42, "C6–H7": 1.09, "C6–H8": 1.09}, "bader_charge_e": -1.8, "bader_charges_e": {"C1": -1.33, "C2": -0.15, "H3": 0.03, "C4": -0.13, "H5": 0.02, "C6": -0.3, "H7": 0.03, "H8": 0.02}, "work_function_eV": {"clean": 4.4, "with_it": 4.36}, "d_band_centre_of_the_bonded_atoms_when_clean_eV": 1.4, "largest_move_of_a_slab_atom_Å": 0.27, "wavenumbers_cm-1": "133 215 230 286 351 406 458 490 608 620 738 807 903 921 1121 1176 1213 1274 1377 1448 2980 2991 3002 3083", "poses_and_their_eV_above_it_on_the_structures_mesh": [["C to 2 Hf and 1 Si; C to 1 Hf (×3)", 0.0], ["C to 2 Hf and 1 Si; C to 1 Hf (×2); C to 2 Hf", 0.03], ["C to 2 Hf and 1 Si; C to 1 Hf (×3)", 0.14], ["C to 2 Hf and 1 Si; C to 1 Hf (×2)", 0.14], ["C to 2 Hf and 1 Si; C to 1 Hf; C to 2 Hf; C to 1 Hf and 1 Si; H to 1 Hf", 0.36]], "structure_Å": "C1 0.00 0.00 0.90; C2 0.03 1.25 1.60; H3 -0.88 1.59 2.12; C4 1.20 2.07 1.73; H5 2.14 1.51 1.62; C6 1.36 3.42 2.14; H7 2.31 3.67 2.62; H8 0.49 3.97 2.51; Hf(s) -0.33 1.56 -0.84; Hf(s) -0.96 -1.60 -0.29; Si(s) 1.57 -0.63 0.03; Hf(s) 1.73 4.03 -0.19"}, "run_times": ["a search for a fragment's poses with the learned potential PET-MAD (56 atoms): 269 s on 16 vCPUs (AMD EPYC).", "relaxations with a learned potential, and not DFT (56 atoms): 23 s on one shared H100.", "rev-vdW-DF2 relaxation of a slab, 6 runs (48 to 56 atoms): 47 to 222 s each on 16 vCPUs (AMD EPYC, Intel Xeon).", "rev-vdW-DF2 single point on a slab, with a search for lower electronic states, 4 runs (48 to 56 atoms): 25 to 430 s each on 16 vCPUs (AMD EPYC, Intel Xeon).", "r²SCAN+rVV10 single point on a slab, with a search for lower electronic states, 2 runs (48 to 56 atoms): 90 to 205 s each on 16 vCPUs (AMD EPYC, Intel Xeon).", "optB88-vdW single point on a slab, with a search for lower electronic states, 2 runs (48 to 56 atoms): 33 to 50 s each on 16 vCPUs (AMD EPYC).", "RPBE single point on a slab, with a search for lower electronic states, 2 runs (48 to 56 atoms): 24 to 28 s each on 16 vCPUs (AMD EPYC).", "rev-vdW-DF2 force constants of an adsorbate by finite differences in the DFT code, 2 runs (56 atoms): 426 to 562 s each on 16 vCPUs (Intel Xeon)."]}